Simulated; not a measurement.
{"formula": "CaB6", "space_group": "Pm-3m", "property": "relaxed structure and ground state", "method": {"name": "rVV10", "program": "VASP 6.6.1", "in_general": "The crystal is relaxed with density functional theory in VASP, a plane-wave PAW code, using rVV10, a nonlocal van der Waals functional, with spin. DFT starts from a learned potential's guess (PET-MAD or PET-OMat) where that lies near the starting structure, and from the starting structure too where the guess goes far. A few collinear magnetic orders are tried wherever a moment survives, and the relaxation keeps the starting symmetry unless such an order lowers it. All this is at 0 K, for perfectly ordered crystals, without zero-point energy, spin–orbit coupling or a Hubbard U. VASP gives the energies, forces and stresses, and our own optimiser moves the atoms and the cell, with the stress corrected for the finite cutoff."}, "values": {"volume_Å3_per_atom": 10.15, "density_g_per_cm3": 2.45, "formation_energy_eV_per_atom": -0.435, "band_gap_eV": 0.0, "magnetic_order": "none"}, "structure": {"cell": {"a": 4.142}, "sites": [["Ca", "1a", 0, 0, 0], ["B", "6f", 0.2016, 0.5, 0.5]], "relaxed_in": "rVV10", "starting_structure": "a measured one from the Crystallography Open Database", "before_relaxation": {"space_group": "Pm-3m", "cell": {"a": 4.15}, "sites": [["Ca", "1a", 0, 0, 0], ["B", "6f", 0.2, 0.5, 0.5]]}}, "measured": ["Measured at an unlisted temperature: a = 4.150 Å (Zeitschrift für Physikalische Chemie, Abteilung B: Chemie der Elementarprozesse, Aufbau der Materie 19, 314, 1932; COD 1010302). Cells that old were often given in kX units, and so may be 0.2% too short. The relaxed volume is 0.6% smaller. In the measured cell, the relaxed fractional coordinates put every atom within 0.01 Å of its measured place."], "notes_on_the_results": {"notes": ["Relaxed CaB₆: space group Pm-3m, 7 atoms in the primitive cell, 10.15 Å³ per atom, 2.45 g/cm³", "Neighbours: Ca has 24 B at 3.05 Å. B has 5 B (1 at 1.67 and 4 at 1.75 Å) and 4 Ca at 3.05 Å.", "Formation energy: −0.435 eV per atom, from fcc Ca (space group Fm-3m) and α-rhombohedral B (space group R-3m).", "Magnetism: no moments survive from a start with parallel spins.", "Band gap (rVV10): none, as the valence and conduction bands overlap, by at least 0.03 eV. The density of states at the Fermi level, averaged over about 0.1 eV, is 0.02 per eV per atom."]}, "run_times": {"this_calculation": ["VASP, rVV10 single point, 3 runs (7 atoms): from 11 s (54 k-points, spin-polarised, light settings) to 28 s (686 k-points) on 16 vCPUs, summing to 53 s.", "The learned potential PET-OMat, finite-difference Hessian to precondition DFT's relaxation, 2 runs (7 atoms): 12 to 15 s each on 4 vCPUs (Intel Xeon).", "VASP, rVV10 relaxation, 2 runs (7 atoms): 36 s (128 k-points, 4 steps) and 36 s (686 k-points, 3 steps) on 16 vCPUs.", "VASP, rVV10 single point with band energies (7 atoms, 686 k-points, bands at 335 k-points): 34 s on 16 vCPUs (AMD EPYC).", "Together these used 44 vCPU-minutes."]}}